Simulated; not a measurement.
{"fragment": "Zn", "formula": "Zn", "face": "Co(0001)", "about": "Part of a network of reactions for the thermal atomic layer deposition of Co on itself. The slab was cut from the crystal at rev-vdW-DF2's lattice (a = 2.478, c = 4.003 Å), and is 6.0 Å thick, with its lowest 50% of atoms held. It's a magnet in rev-vdW-DF2, with up to 1.7 μB on an atom, and the learned potentials that proposed its structures take no spin. In rev-vdW-DF2's tests of this slab with Cl, CO and an adatom, a finer k-mesh than the energies' moved an energy of adsorption by up to 0.02 eV (1.2%), a wider cell (where the site was the same) by 0.01 eV (0.7%), and more held layers by 0.02 eV (0.9%), where the percentages are of those energies' mean size. r²SCAN+rVV10 makes the clean slab a stronger magnet than rev-vdW-DF2 does (1.80 μB an atom against 1.67), and can stand apart on it: counted from CH₄ and H₂, it puts a C atom 0.67 eV higher, against at most 0.13 on the pure metals without spin.", "method": "Plane-wave PAW DFT. rev-vdW-DF2 made the structures and vibrations, from starts that learned potentials proposed, and r²SCAN+rVV10, optB88-vdW and RPBE are single points on those structures. optB88-vdW is close kin to rev-vdW-DF2, so their agreement shows little, and RPBE has no dispersion, so it binds large fragments too weakly. A star marks what is adsorbed. Each fragment is alone in its cell on a clean face, where a film that grows is crowded and rough. Energies are electronic, with no zero-point energy unless they say so. The slab is Co64, with its lowest 32 atoms held, in a cell of 0.85 nm² by 20 Å, with a dipole correction. Its k-mesh is 2×2 shifted for structures and 3×3 shifted for energies, which are extrapolated from a Gaussian smearing of 0.2 eV. Each energy had a search for lower electronic states. rev-vdW-DF2's also tested for a magnet, and the other methods have spin only where it found one. Free molecules and solids were relaxed in rev-vdW-DF2 too, in cells and meshes of their own, and each method has one cutoff for them and the slab. Atoms count as bonded within 1.22 times the sum of their covalent radii plus 0.1 Å, and hollows of different stacking aren't told apart. Wavenumbers are with the slab held still, so by the reduced mass the stretch of a bond to one of its atoms is too low, by up to about half where that atom is much the lighter.", "search": "The learned potential PET-MAD relaxed 32 starts, which were made by docking it at random sites. Another learned potential relaxed 48 more starts. DFT relaxed 3 of the proposed structures.", "known_errors": ["Against 9 binding energies of H, O and small molecules on Ru, Rh and Ir, derived from measurements, the mean absolute error was 0.33 eV (29% of the mean size) in rev-vdW-DF2, 0.49 (43%) in r²SCAN+rVV10, 0.33 (29%) in optB88-vdW and 0.29 (25%) in RPBE. In rev-vdW-DF2, all of them were too strong. RPBE's error is mostly that of NH₃ and two alkanes, which it binds too weakly or not at all. In rev-vdW-DF2, 7 differences between them of over 0.2 eV (0.61 on average) were 25% off, and 100% had the right sign. So rev-vdW-DF2 missed our pass mark (0.2 eV and 25%, with differences under 50% off and 85% right in sign). Trends between faces are barely tested. No measured case had a halogen, a precursor or a large ligand, or was on Mo or a compound.", "A random 75 early fragments were searched again, about three times as hard and from another seed. In rev-vdW-DF2 that found a state over 0.1 eV lower (3% of a mean formation energy) in 6 of them, by at most 0.8 eV. The larger ones among them had had about 50 to 65 starts on PET-MAD, where later ones have 112."], "adsorption_energy_eV": {"reaction": "Zn(g) → Zn*", "rev-vdW-DF2": -1.39, "r²SCAN+rVV10": -1.75, "optB88-vdW": -1.36, "RPBE": -0.95, "range": "0.80 eV, 59% of their mean size (0.39 eV without RPBE)", "signs": "agree"}, "formation_energy_eV": {"reaction": "Zn(solid) → Zn*", "rev-vdW-DF2": -0.29, "r²SCAN+rVV10": -0.08, "optB88-vdW": -0.3, "RPBE": -0.22, "range": "0.22 eV, 99% of their mean size (0.22 eV without RPBE)", "signs": "agree"}, "desorption": {"about": "Whole, by detailed balance with an ideal gas, assuming that every collision sticks with no barrier, on 15 sites a nm². It may react sooner. The adsorbate's atoms vibrate harmonically on a rigid slab, with imaginary modes and those under 50 cm⁻¹ raised to that, which understates the entropy of what is loosely bound.", "°C": [200, 300, 400], "rev-vdW-DF2_zero_point_change_on_adsorbing_eV": 0.02, "free_energy_of_adsorption_at_10_Pa_eV": {"rev-vdW-DF2": [-0.45, -0.26, -0.06], "r²SCAN+rVV10": [-0.81, -0.62, -0.42], "optB88-vdW": [-0.42, -0.22, -0.03], "RPBE": [-0.01, 0.19, 0.38]}, "log10_rate_constant_per_s": {"rev-vdW-DF2": [-0.8, 1.7, 3.4], "r²SCAN+rVV10": [-4.6, -1.5, 0.8], "optB88-vdW": [-0.4, 2.0, 3.7], "RPBE": [3.9, 5.6, 6.8], "range": [8.5, 7.1, 6.0], "range_without_RPBE": [4.2, 3.5, 2.9]}}, "in_rev-vdW-DF2": {"bonded": "Zn to 3 Co", "bonds_to_the_slab_Å": {"Zn1–Co(s)": [2.46, 2.47, 2.47]}, "bader_charge_e": 0.17, "work_function_eV": {"clean": 5.21, "with_it": 4.71}, "d_band_centre_of_the_bonded_atoms_when_clean_eV": -1.39, "moment_of_the_cell_μB": {"clean": 106.89, "with_it": 106.57}, "largest_move_of_a_slab_atom_Å": 0.03, "wavenumbers_cm-1": "61 61 157", "structure_Å": "Zn1 0.00 0.00 2.00; Co(s) -1.26 0.72 0.00; Co(s) 0.00 -1.45 0.00; Co(s) 1.26 0.72 0.00"}, "run_times": ["a search for a fragment's poses with the learned potential PET-MAD (65 atoms): 42 s on 16 vCPUs (Intel Xeon).", "relaxations with a learned potential, and not DFT (65 atoms): 3 s on one shared H100.", "rev-vdW-DF2 relaxation of a slab, 4 runs (64 to 65 atoms): 82 to 123 s each on 16 vCPUs (AMD EPYC, Intel Xeon).", "rev-vdW-DF2 single point on a slab, with a search for lower electronic states, 3 runs (64 to 65 atoms): 154 to 186 s each on 16 vCPUs (AMD EPYC, Intel Xeon).", "r²SCAN+rVV10 single point on a slab, with a search for lower electronic states, 2 runs (64 to 65 atoms): 273 to 283 s each on 16 vCPUs (AMD EPYC).", "optB88-vdW single point on a slab, with a search for lower electronic states, 2 runs (64 to 65 atoms): 114 to 120 s each on 16 vCPUs (AMD EPYC).", "RPBE single point on a slab, with a search for lower electronic states, 2 runs (64 to 65 atoms): 257 to 286 s each on 16 vCPUs (Intel Xeon).", "rev-vdW-DF2 force constants of an adsorbate by finite differences in the DFT code (65 atoms): 105 s on 16 vCPUs (Intel Xeon)."]}